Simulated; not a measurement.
{"formula": "Rb2SrZrSe4", "space_group": "P2/m", "property": "band gap", "method": {"name": "HSE06, without phonons or spin–orbit coupling, but for the values that name the coupling", "program": "dft", "known_error": "In our tests on 150 semiconductors to which it gave 1 to 4 eV, HSE06 missed the measured gap by 0.3 eV on average, and was up to about 1 eV too narrow in ionic ones."}, "notes": ["In our tests on 16 gaps under 4 eV, HSE06 with the coupling was 0.2 eV narrower than measured on average, and it can be 1 eV narrower in an ionic crystal."], "structure": {"cell": {"a": 7.458, "b": 4.173, "c": 8.198, "beta": 106.59}, "sites": [["Rb", "1a", 0, 0, 0], ["Rb", "1e", 0.5, 0.5, 0], ["Sr", "1f", 0, 0.5, 0.5], ["Zr", "1g", 0.5, 0, 0.5], ["Se", "2m", 0.2697, 0, 0.6992], ["Se", "2n", 0.2955, 0.5, 0.3077]], "relaxed_in": "r²SCAN+rVV10", "starting_structure": "a calculated one from the Alexandria database"}, "values": {"band_gap_eV": 1.59, "gap_type": "direct", "valence_top_at": "Γ", "conduction_bottom_at": "Γ", "least_direct_gap_eV": 1.59, "band_gap_with_spin_orbit_eV": 1.53}, "ground_state": {"method": "r²SCAN+rVV10", "program": "dft", "energy_above_hull_meV_per_atom": 37, "band_gap_eV": 1.11, "magnetic_order": "none"}, "notes_on_the_results": {"notes": ["The gap with spin–orbit coupling is HSE06's, less the 0.06 eV that the coupling takes from the gap in r²SCAN on this structure."]}, "run_times": {"this_property": ["HSE06 single point with band energies (8 atoms, 72 k-points, bands at 3 k-points): 14 s on 16 vCPUs (AMD EPYC).", "r²SCAN single point, 2 runs (8 atoms): 4 s (36 k-points) and 8 s (168 k-points) on 4 vCPUs (AMD EPYC).", "r²SCAN single point with band energies, 2 runs (8 atoms, 36 k-points): 4 s (bands at 5 k-points) and 8 s (bands at 100 k-points) on 4 vCPUs (AMD EPYC).", "r²SCAN+SOC single point with band energies (8 atoms, 36 k-points, with a search for the band edges over many further k-points): 6 s on 16 vCPUs (AMD EPYC).", "Together these used 6.9 vCPU-minutes.", "Of these, the runs added for a study of the band edges with spin–orbit coupling (methods run: r²SCAN, r²SCAN+SOC) used 3.2 vCPU-minutes.", "A calculation may also rest on runs that weren't added for it."]}}